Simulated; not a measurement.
{"formula": "K3CeBi3S8", "space_group": "R-3m", "property": "Bader charges", "method": {"name": "r²SCAN+rVV10, with Bader's analysis of the density", "program": "our DFT code", "known_error": "In our tests on over 100 crystals, our DFT code's and VASP's mean charges of an element differed by 0.01 e in the median, and by about 0.3 e at most, in perchlorates, where our DFT code's match a calculation with all the electrons."}, "notes": ["A Bader charge is not an oxidation state: in a salt it's usually smaller, and in an alloy it also counts how the atoms share the space.", "Our own script averages the atoms' charges, and gives any maximum of the density on a bond between two like atoms of a non-metal or metalloid to those atoms.", "The values leave out spin–orbit coupling.", "The remaining notes are on the crystal's structure and ground state.", "r²SCAN leaves the 4f electron of trivalent Ce at the Fermi level, which can make an insulator a metal. A partly filled 4f shell has several states in r²SCAN, and a calculation can end in one that is up to 0.1 eV per atom above the lowest."], "caution": "The crystal's structure or ground state is in some doubt; see the notes after the results.", "values": {"mean_charges_e": {"K": 0.82, "Ce": 1.95, "Bi": 1.4, "S": -1.07}, "mean_basin_volumes_Å3": {"K": 21.6, "Ce": 18.4, "Bi": 22.1, "S": 33.3}}, "structure": {"cell": {"a": 8.154, "c": 22.242}, "sites": [["K", "9d", 0.5, 0, 0.5], ["Ce", "3a", 0, 0, 0], ["Bi", "9e", 0.5, 0, 0], ["S", "6c", 0, 0, 0.2622], ["S", "18h", 0.1618, 0.8382, 0.0679]], "relaxed_in": "r²SCAN+rVV10", "starting_structure": "a calculated one from the Alexandria database"}, "ground_state": {"method": "r²SCAN+rVV10", "program": "our DFT code", "energy_above_hull_meV_per_atom": 25, "magnetic_order": "none"}, "notes_on_the_results": {"notes": ["The basins leave out 3% of the cell, where the density is under 0.001 electrons per bohr³.", "The remaining notes are on the crystal's structure and ground state.", "Spin–orbit coupling narrows the gap in r²SCAN+rVV10 little, if at all. In our tests on such compounds of Pb, Bi or Po, that gap was typically 20 to 30% narrower than HSE06's, which may itself be too wide.", "Its Ce comes out tetravalent, with no moment, which is doubtful in a compound without N, O, F or Cl: in our tests Ce was trivalent in all 30 such compounds that had a gap and a measured structure, though most of their formulas ask for that. So the real crystal, if it exists, may have moments on Ce, and then a narrower gap or none, whatever the method's usual error."]}, "run_times": {"this_property": ["Our DFT code, r²SCAN+rVV10 single point with Bader charges (15 atoms, 98 k-points): 68 s on 4 vCPUs (Intel Xeon)."]}}